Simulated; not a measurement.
{"formula": "Sr2La4Sn3O2", "space_group": "I4/mmm", "property": "relaxed structure and formation energy", "method": {"name": "r²SCAN", "program": "dft", "known_error": "On alloys and other crystals with few anions or none in our tests, it missed measured formation enthalpies by 0.05 eV per atom and volumes by 1.5% on average. Its competing phases and elements may have used any of our builds. Put on one zero, their energies agreed within 0.13 meV per atom in nine of ten, but about one magnetic run in fifty ended in another state."}, "notes": ["A learned potential took the relaxation's first steps, and DFT finished it. No distortion of lower symmetry was looked for, except any that an order of spins or orbitals brings, so the crystal may be unstable against one.", "The values with spin–orbit coupling rest on a further run, with no atom moved. All the others leave it out.", "The hull is built from a list of measured and predicted phases of these elements, in the same method. Most of those were relaxed by a learned potential and then loosely by DFT, which in a few left the potential's cell as it was.", "The states at the Fermi level are averaged over about 0.1 eV.", "A label such as Sn1 counts that element's sites, in the structure's order.", "Our list of phases has no other structure of this formula, so none was compared."], "values": {"formation_energy_eV_per_atom": -1.677, "energy_above_hull_meV_per_atom": 44, "cohesive_energy_eV_per_atom": 4.84, "band_gap_eV": 0.0, "states_at_fermi_level_per_eV_per_atom": 0.2, "unenhanced_sommerfeld_coefficient_mJ_per_K2_per_mol_of_atoms": 0.48, "density_g_per_cm3": 5.62, "volume_Å3_per_atom": 30.06, "magnetic_order": "none", "formation_energy_with_spin_orbit_eV_per_atom": -1.68, "band_gap_with_spin_orbit_eV": 0.0, "states_at_fermi_level_with_spin_orbit_per_eV_per_atom": 0.22, "dimensions_of_bonding": 3, "is_polar": false, "nearest_neighbours_Å": {"La–O": 2.53, "Sr–O": 2.66, "La–Sn": 3.36}, "neighbours": {"Sr": "1 O at 2.66 Å and 5 Sn (1 at 3.44 and 4 at 3.62 Å)", "La": "2 O at 2.53 Å (165° apart), 4 Sn (2 at 3.36 and 2 at 3.37 Å) and 4 La at 3.54 Å", "Sn1": "8 La at 3.37 Å [distorted cube]", "Sn2": "4 La at 3.36 Å and 5 Sr (1 at 3.44 and 4 at 3.62 Å)", "O": "4 La at 2.53 Å and 1 Sr at 2.66 Å [OLa₄Sr square pyramid]"}, "shortest_distances_of_other_pairs_Å": {"Sr–La": 3.89}, "lowest_mixture_of_other_formulas": [{"formula": "La2SnO", "space_group": "P4/nmm", "share_of_atoms": 0.485, "formation_energy_eV_per_atom": -2.083, "structure_is_from": "Alexandria"}, {"formula": "Sr3SnO", "space_group": "Pm-3m", "share_of_atoms": 0.303, "formation_energy_eV_per_atom": -1.698, "structure_is_from": "the Materials Project"}, {"formula": "La4Sn3", "space_group": "I-43d", "share_of_atoms": 0.212, "formation_energy_eV_per_atom": -0.931, "structure_is_by_analogy": true}], "energy_above_that_mixture_meV_per_atom": 44}, "structure": {"cell": {"a": 5.01, "c": 26.35}, "sites": [["Sr", "4e", 0, 0, 0.3013], ["La", "8g", 0, 0.5, 0.0858], ["Sn", "2a", 0, 0, 0], ["Sn", "4e", 0, 0, 0.1707], ["O", "4e", 0, 0, 0.4021]], "relaxed_in": "r²SCAN", "before_relaxation": {"source": "a calculated one from the Alexandria database", "space_group": "I4/mmm", "cell": {"a": 5.009, "c": 26.464}, "sites": [["Sr", "4e", 0, 0, 0.3012], ["La", "8g", 0, 0.5, 0.0856], ["Sn", "2a", 0, 0, 0], ["Sn", "4e", 0, 0, 0.1707], ["O", "4e", 0, 0, 0.4026]]}}, "notes_on_the_results": {"notes": ["The formation energy is relative to fcc Sr (ferromagnetic in r²SCAN, unlike the real metal; the moments lower that metal by about 8 meV per Sr atom), double hcp La, grey Sn and O₂ molecules.", "No lower state came from starting with parallel spins.", "It has no gap, as the valence and conduction bands overlap, by at least 0.31 eV.", "With spin–orbit coupling it has no gap, as the valence and conduction bands overlap by at least 0.13 eV. Without it there is none, as they overlap by at least 0.31 eV. The two overlaps come from different k-points, so a change in them needn't all be the coupling's."]}, "run_times": {"relaxation_and_ground_state": ["The learned potential PET-MAD, first guess at the structure, which DFT may not use (11 atoms): 11 s on 4 vCPUs (AMD EPYC).", "r²SCAN single point, 5 runs (11 atoms): from 11 s (100 k-points, light settings) to 25 s (288 k-points) on 4 vCPUs (AMD EPYC), summing to 89 s.", "r²SCAN relaxation (11 atoms, 128 k-points, 5 steps): 11 s on 16 vCPUs (AMD EPYC).", "r²SCAN single point with band energies, 2 runs (11 atoms, 128 k-points): 14 s (bands at 91 k-points) and 17 s (bands at 220 k-points) on 16 vCPUs (AMD EPYC).", "r²SCAN single point with band energies, 2 runs (11 atoms, 128 k-points): 18 s (bands at 12 k-points) and 18 s (bands at 9 k-points) on 4 vCPUs (AMD EPYC).", "r²SCAN single point with density of states (11 atoms, 64 k-points, 512-point k-mesh for the density of states): 27 s on 4 vCPUs (AMD EPYC).", "r²SCAN+SOC single point with density of states (11 atoms, 64 k-points, 512-point k-mesh for the density of states): 30 s on 16 vCPUs (AMD EPYC).", "r²SCAN+SOC single point with band energies (11 atoms, 64 k-points, bands at 12 k-points): 14 s on 16 vCPUs (AMD EPYC).", "Together these used 34 vCPU-minutes."]}}